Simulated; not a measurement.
{"formula": "YPd2Zn5", "space_group": "Immm", "property": "electric field gradients and quadrupole couplings", "method": {"name": "r²SCAN", "program": "our DFT code", "known_error": "In our tests on 74 crystals, 83 quadrupole couplings of various elements lay typically 10% from the measured ones, and within 25% four times in five, though small ones can be far off."}, "notes": ["The gradients are for atoms at rest. Vzz is the tensor's principal value of largest size. A coupling is the size of eQVzz/h, for the isotope's tabulated quadrupole moment Q (Stone, IAEA, INDC(NDS)-0833, 2021). A site's number counts its element's sites in the structure's order.", "The gradient at Pd is what is left of large parts that cancel. In our repeats of gradients over 0.3 × 10²¹ V/m² that passed our other checks, our DFT code's and VASP's sizes differed by over a quarter at 3 of 36 sites of Pd and 12 of 55 of Pt."], "caution": "Some of these results are doubtful; see the notes after them.", "values": {"sites": {"Y": {"Vzz_1e21_V_per_m2": 9.45, "asymmetry": 0.4}, "Pd": {"Vzz_1e21_V_per_m2": -5.46, "asymmetry": 0.57, "isotope": "105Pd", "quadrupole_coupling_size_MHz": 87.1, "highest_NQR_line_MHz": 24.7}, "Zn1": {"Vzz_1e21_V_per_m2": -6.78, "asymmetry": 0.2, "Vzz_axis": "along c (towards a neighbouring Pd)", "isotope": "67Zn", "quadrupole_coupling_size_MHz": 20.0, "highest_NQR_line_MHz": 5.95}, "Zn2": {"Vzz_1e21_V_per_m2": -3.48, "asymmetry": 0.01, "Vzz_axis": "towards a neighbouring Zn", "isotope": "67Zn", "quadrupole_coupling_size_MHz": 10.3, "highest_NQR_line_MHz": 3.08}}}, "structure": {"cell": {"a": 3.741, "b": 7.346, "c": 9.861}, "sites": [["Y", "2a", 0, 0, 0], ["Pd", "4j", 0.5, 0, 0.2427], ["Zn", "2d", 0.5, 0, 0.5], ["Zn", "8l", 0, 0.1892, 0.3617]], "relaxed_in": "r²SCAN", "starting_structure": "a calculated one from the Alexandria database"}, "ground_state": {"method": "r²SCAN", "program": "our DFT code", "energy_above_hull_meV_per_atom": 93, "magnetic_order": "none"}, "notes_on_the_results": {"notes": ["At Y and Pd, a coarser mesh of k-points may change the gradient by up to a quarter, or by 0.04 × 10²¹ V/m² where it is small."]}, "run_times": {"this_property": ["Our DFT code, r²SCAN single point with electric field gradients, 2 runs (8 atoms): 12 s (1,728 k-points) and 24 s (3,024 k-points) on 16 vCPUs (AMD EPYC)."]}}